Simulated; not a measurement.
{"formula": "Li(O2)4", "space_group": "R-3m", "property": "magnetic ground state among collinear orders", "method": {"name": "r²SCAN", "program": "dft", "known_error": "On oxides and halides that come out as metals without a U in our tests, it told rightly whether a magnet has a net moment or is an antiferromagnet in 25 of 44, and gave moments to 32 of 38 that have no magnetic order. Its competing phases and elements may have used one too. Put on one zero, their energies agreed within 0.13 meV per atom in nine of ten, but about one magnetic run in fifty ended in another state."}, "notes": ["The moments are spins alone, and a site's is that within a sphere whose radius is about 0.4 of its atom's shortest bond.", "A label such as O1 counts that element's sites, in the structure's order.", "r²SCAN can give a metal moments that are too large, or that the real one lacks, and can choose the wrong order."], "caution": "Some of these results are doubtful; see the notes after them.", "values": {"magnetic_order": "ferrimagnetic", "kind_of_order_is_decided_in_this_method": false, "net_moment_μB_per_formula_unit": 3.0, "magnetisation_T": 0.32, "site_moments_μB": {"O1": -0.53, "O2": 0.49}, "spin_polarisation_at_fermi_level_percent": -100, "whole_band_gap_of_the_insulating_spin_eV": 2.15, "list_of_orders": [{"order": "the ground state's order (spins opposed in none of the O2–O2 pairs at 2.87 Å, all of the O1–O2 pairs at 2.88 Å and none of the O2–O2 pairs at 3.05 Å)", "energy_meV_per_magnetic_atom": -48}, {"order": "spins opposed in none of the O2–O2 pairs at 2.87 Å, all of the O1–O2 pairs at 2.88 Å and all of the O2–O2 pairs at 3.05 Å", "energy_meV_per_magnetic_atom": -47}, {"order": "spins opposed in 2/3 of the O2–O2 pairs at 2.87 Å, 2/3 of the O1–O2 pairs at 2.88 Å and 1/3 of the O2–O2 pairs at 3.05 Å", "energy_meV_per_magnetic_atom": -23}, {"order": "parallel spins", "energy_meV_per_magnetic_atom": 0}]}, "structure": {"cell": {"a": 5.764, "c": 11.387}, "sites": [["Li", "3a", 0, 0, 0], ["O", "6c", 0, 0, 0.4472], ["O", "18h", 0.1661, 0.8339, 0.7789]], "relaxed_in": "r²SCAN", "starting_structure": "a calculated one from the Materials Project"}, "ground_state": {"method": "r²SCAN", "program": "dft", "energy_above_hull_meV_per_atom": 56}, "notes_on_the_results": {"notes": ["By their coarse meshes of k-points, the list's energies can be several meV off.", "The polarisation is averaged over about 0.1 eV, and is negative since it favours the minority spin.", "The crystal's relaxation moved far from the starting structure.", "The crystal's relaxation began in space group C2 with 9 atoms in the primitive cell, and ended within 0.03 Å of the higher symmetry of space group R-3m.", "The magnetic order is undecided, since the lowest states are too close to rank with confidence. One of them has opposed spins and no net moment, and the values are for another. Spins are parallel out to 1.24 Å, and opposed in all of the O1–O2 pairs at 2.88 Å and in none of the O2–O2 pairs at 2.89 Å.", "This is the lowest state found from 25 collinear starts. The list's distances and energies, per O, are from rougher runs with fewer k-points, on one structure close to the final one. With the two compared states relaxed and with the full k-points, this state lies 19.4 meV per O below the state that parallel spins led to. Some spins of a parallel start turned over by themselves, so there is no relaxed parallel state to compare with. The list leaves out further states, from −23 up.", "It is a half-metal, with its gap in the majority spin. The crystal's O₂ or O₃ groups have unpaired electrons, which r²SCAN spreads into a band. The superoxides of K, Rb and Cs are really insulators (Kováčik et al., 2012, arXiv:1206.1423), and this crystal may well be one too."]}}